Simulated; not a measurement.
{"formula": "C11H17NO9Zn", "space_group": "P1", "property": "effective masses", "method": {"name": "r²SCAN+rVV10 without spin–orbit coupling or phonons, as the bare bands' conductivity masses, averaged over each edge's carriers at 300 K", "program": "The DFT code and BoltzTraP2 26.3.1"}, "notes": ["A carrier's mass is the harmonic mean over directions.", "The distance to the next band is the least at one k-point, among the states within 0.1 eV of the edge.", "A density-of-states mass gives the effective density of states at 300 K, and can lie under the conductivity mass where a band isn't parabolic.", "Values are capped at 50 mₑ. A heavier mass is only rough, and the interpolation's noise can make it far too light.", "Coordinates of k are in the reciprocal axes of the conventional cell.", "The remaining notes are on the crystal's structure and ground state.", "The gap in r²SCAN+rVV10 is typically 20 to 30% too narrow, by our tests."], "caution": "Some of these results are doubtful; see the notes after them.", "structure": {"cell": {"a": 8.612, "b": 9, "c": 9.802, "alpha": 85.94, "beta": 80.64, "gamma": 72.07}, "sites": [["N", "1a", -0.0016, 0.002, 0.0016], ["N", "1a", 0.1811, 0.2469, 0.1106], ["H", "1a", 0.0361, 0.5464, 0.0538], ["H", "1a", 0.0532, 0.9018, 0.2537], ["H", "1a", 0.1297, 0.4006, 0.2709], ["H", "1a", 0.1525, 0.2405, 0.0143], ["H", "1a", 0.1885, 0.6261, 0.7703], ["H", "1a", 0.1673, 0.9136, 0.7009], ["H", "1a", 0.2254, 0.1403, 0.5948], ["H", "1a", 0.2111, 0.734, 0.4205], ["H", "1a", 0.2577, 0.2456, 0.4698], ["H", "1a", 0.3059, 0.5334, 0.6407], ["H", "1a", 0.308, 0.896, 0.5748], ["H", "1a", 0.3489, 0.5982, 0.9262], ["H", "1a", 0.3625, 0.1748, 0.8725], ["H", "1a", 0.5003, 0.6843, 0.4993], ["H", "1a", 0.5005, 0.4248, 0.0998], ["H", "1a", 0.5065, 0.8536, 0.208], ["H", "1a", 0.5187, 0.0638, 0.3258], ["H", "1a", 0.5614, 0.9944, 0.7094], ["H", "1a", 0.5614, 0.3481, 0.592], ["H", "1a", 0.5986, 0.7677, 0.5735], ["H", "1a", 0.603, 0.9204, 0.4124], ["H", "1a", 0.6407, 0.2532, 0.9273], ["H", "1a", 0.677, 0.1173, 0.0681], ["H", "1a", 0.7212, 0.2547, 0.6576], ["H", "1a", 0.7109, 0.6713, 0.0398], ["H", "1a", 0.7542, 0.2782, 0.0559], ["H", "1a", 0.8614, 0.019, 0.8428], ["H", "1a", 0.8672, 0.8997, 0.5626], ["H", "1a", 0.8784, 0.58, 0.1993], ["H", "1a", 0.883, 0.4523, 0.0668], ["H", "1a", 0.9195, 0.6233, 0.5392], ["H", "1a", 0.951, 0.4618, 0.4672], ["H", "1a", 1.0084, 0.9818, 0.5355], ["H", "1a", 0.9876, 0.046, 0.0971], ["Zn", "1a", 0.064, 0.4217, 0.6876], ["Zn", "1a", 0.73, 0.1603, 0.424], ["C", "1a", 0.0632, 0.357, 0.2052], ["C", "1a", 0.1012, 0.8607, 0.9677], ["C", "1a", 0.1532, 0.8002, 0.2163], ["C", "1a", 0.1918, 0.7634, 0.076], ["C", "1a", 0.2425, 0.7047, 0.3123], ["C", "1a", 0.3066, 0.137, 0.1564], ["C", "1a", 0.3183, 0.6277, 0.0345], ["C", "1a", 0.3687, 0.5692, 0.2705], ["C", "1a", 0.4041, 0.531, 0.131], ["C", "1a", 0.4204, 0.026, 0.0526], ["C", "1a", 0.4347, 0.0636, 0.9112], ["C", "1a", 0.4666, 0.4626, 0.3717], ["C", "1a", 0.5202, 0.8838, 0.0988], ["C", "1a", 0.5484, 0.9612, 0.8179], ["C", "1a", 0.6339, 0.7819, 0.0053], ["C", "1a", 0.6501, 0.8201, 0.8644], ["C", "1a", 0.7292, 0.193, 0.9958], ["C", "1a", 0.7779, 0.7133, 0.7639], ["C", "1a", 0.8883, 0.0968, 0.9101], ["C", "1a", 0.9465, 0.2819, 0.2974], ["C", "1a", 0.9574, 0.2122, 0.8184], ["C", "1a", 0.9583, 0.4926, 0.1263], ["O", "1a", 0.0729, 0.2554, 0.8511], ["O", "1a", 0.1198, 0.8101, 0.8483], ["O", "1a", 0.1943, 0.9589, 0.6092], ["O", "1a", 0.2325, 0.5239, 0.7262], ["O", "1a", 0.2461, 0.2414, 0.57], ["O", "1a", 0.3278, 0.1296, 0.28], ["O", "1a", 0.4553, 0.5111, 0.493], ["O", "1a", 0.5112, 0.787, 0.5157], ["O", "1a", 0.5562, 0.3309, 0.3292], ["O", "1a", 0.6244, 0.0105, 0.3603], ["O", "1a", 0.6281, 0.2427, 0.6169], ["O", "1a", 0.7814, 0.7559, 0.6363], ["O", "1a", 0.8732, 0.5906, 0.8078], ["O", "1a", 0.8748, 0.3427, 0.411], ["O", "1a", 0.8907, 0.2707, 0.7143], ["O", "1a", 0.9077, 0.9768, 0.5041], ["O", "1a", 0.9146, 0.1665, 0.2549], ["O", "1a", 1.0076, 0.5273, 0.506]], "relaxed_in": "r²SCAN+rVV10", "starting_structure": "a measured one from the Crystallography Open Database"}, "values": {"electron_mass_mₑ": 24, "electron_masses_by_direction_mₑ": {"at 15° from c": 16, "at 19° from b": 19, "normal to the bc plane": "over 50"}, "electron_density_of_states_mass_mₑ": 11, "effective_density_of_conduction_states_at_300_K_per_cm3": 9.2e+20, "conduction_bottom_at": "Γ", "distance_to_the_next_conduction_band_eV": 0.09, "hole_mass_mₑ": 8.5, "hole_masses_by_direction_mₑ": {"at 3° from [1−10]": 4.3, "at 5° from [110]": 14, "at 6° from the normal to the ab plane": 20}, "hole_density_of_states_mass_mₑ": 5.4, "effective_density_of_valence_states_at_300_K_per_cm3": 3.1e+20, "valence_top_at": "zone-boundary point k = (0.5, 0.5, 0)", "distance_to_the_next_valence_band_eV": 0.07}, "ground_state": {"method": "r²SCAN+rVV10", "program": "dft", "energy_above_hull_meV_per_atom": 110, "magnetic_order": "none"}, "notes_on_the_results": {"notes": ["Electrons, whose edge lies at Γ: 16.0 mₑ at 15° from c, 18.7 at 19° from b and 110 normal to the bc plane, with a harmonic mean of 24.0. Their density-of-states mass, with all bands and valleys, is 11.1 mₑ. At the edge's own wavevector, the next band lies 0.21 eV higher. Among the states within 0.1 eV of the edge, that vertical distance falls to about 0.09 eV.", "HSE06 puts the valence top at zone-boundary point k = (0.5, 0.5, 0.5), so the holes' masses may differ from these."], "on_the_method": {"known_error": "We have no test on bands as narrow as its electrons' and holes', whose masses depend strongly on the functional, and whose real carriers often hop as small polarons."}}, "run_times": {"this_property": ["r²SCAN+rVV10 single point with band energies, 4 runs (78 atoms, 18 k-points): from 48 s (bands at 42 k-points) to 3.7 min (bands at 320 k-points) on 16 vCPUs (AMD EPYC), summing to 9.9 min.", "BoltzTraP2, band interpolation and Boltzmann transport (78 atoms, 8 bands, 166 irreducible k-points): 4 s on 4 vCPUs (AMD EPYC).", "Together these used 2.6 vCPU-hours."]}}